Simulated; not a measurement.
{"formula": "Mn3Ni5", "space_group": "Cmmm", "property": "electric field gradients and quadrupole couplings", "method": {"name": "r²SCAN", "program": "our DFT code", "known_error": "In our tests on 74 crystals, none a known magnet or with a U, 83 quadrupole couplings lay typically 10% from the measured ones, but small ones can be far off, and in four salts with nearly degenerate d orbitals Fe's Mössbauer splittings were mostly 1.6 to 3 times too large."}, "notes": ["The gradients are for atoms at rest. Vzz is the tensor's principal value of largest size. A coupling is the size of eQVzz/h, for the isotope's tabulated quadrupole moment Q (Stone, IAEA, INDC(NDS)-0833, 2021). A site's number counts its element's sites in the structure's order.", "The gradients are those of the magnetic state, whose order, uneven filling of the orbitals or slight distortion can give a site a gradient or an asymmetry that the structure's symmetry forbids. Where it makes a site's atoms differ, the largest is given. An NQR line leaves out the hyperfine field of that order, which would split it.", "The remaining notes are on the crystal's structure and ground state.", "r²SCAN can give a metal moments that are too large, or that the real one lacks, and can choose the wrong order.", "r²SCAN's large moments on Mn made several metals' volumes over 5% too large in our tests."], "caution": "Some of these results are doubtful; see the notes after them.", "structure": {"cell": {"a": 7.121, "b": 7.219, "c": 3.577}, "sites": [["Mn", "2a", 0, 0, 0], ["Mn", "4j", 0, 0.2573, 0.5], ["Ni", "2b", 0.5, 0, 0], ["Ni", "4e", 0.25, 0.25, 0], ["Ni", "4h", 0.2513, 0, 0.5]], "relaxed_in": "r²SCAN", "starting_structure": "a calculated one from the Alexandria database"}, "values": {"sites": {"Mn1": {"Vzz_1e21_V_per_m2": -0.35, "asymmetry": 0.64, "Vzz_axis": "along c", "isotope": "55Mn", "quadrupole_coupling_size_MHz": 2.77, "highest_NQR_line_MHz": 0.778}, "Mn2": {"Vzz_1e21_V_per_m2": -1.04, "asymmetry": 0.1, "Vzz_axis": "along a", "isotope": "55Mn", "quadrupole_coupling_size_MHz": 8.31, "highest_NQR_line_MHz": 2.49}, "Ni1": {"Vzz_1e21_V_per_m2": -0.97, "asymmetry": 0.04, "isotope": "61Ni", "quadrupole_coupling_size_MHz": 3.8, "highest_NQR_line_MHz": 1.9}, "Ni2": {"Vzz_1e21_V_per_m2": 1.69, "asymmetry": 0.27, "isotope": "61Ni", "quadrupole_coupling_size_MHz": 6.64, "highest_NQR_line_MHz": 3.36}, "Ni3": {"Vzz_1e21_V_per_m2": -1.26, "asymmetry": 0.67, "isotope": "61Ni", "quadrupole_coupling_size_MHz": 4.92, "highest_NQR_line_MHz": 2.63}}}, "ground_state": {"method": "r²SCAN", "program": "our DFT code", "energy_above_hull_meV_per_atom": 29, "magnetic_order": "ferrimagnetic"}, "notes_on_the_results": {"notes": ["At Mn1, a coarser mesh of k-points changes the gradient by 6%.", "By Löwdin's projections, Mn1's d orbitals hold 5.59 electrons, and dxy + dx²−y² − (dxz + dyz)/2 − dz² is −0.02, with z along the axis of Vzz; Mn2's d orbitals hold 5.68 electrons, and dxy + dx²−y² − (dxz + dyz)/2 − dz² is −0.01, with z along the axis of Vzz. These counts move charge from anions to cations, so they compare only between sites with like neighbours, and to about 0.03 electron. A positive imbalance makes Vzz more positive, but uneven p orbitals, which aren't counted, often outweigh it.", "The gradient at Ni1, Ni2 and Ni3 is less sure than the known error says. In our repeats of gradients over 0.3 × 10²¹ V/m² that passed our other checks, our DFT code's and VASP's sizes differed by over a quarter at 17 of 48 sites of Ni and 12 of 44 of Ir, against 4% of all others.", "At Ni1, Ni2 and Ni3, a coarser mesh of k-points may change the gradient by up to a quarter, or by 0.04 × 10²¹ V/m² where it is small."]}, "run_times": {"this_property": ["Our DFT code, r²SCAN single point with electric field gradients, 2 runs (8 atoms, spin-polarised): 56 s (1,944 k-points) and 1.7 min (4,096 k-points) on 16 vCPUs (AMD EPYC).", "Our DFT code, r²SCAN single point (8 atoms, 1,008 k-points, spin-polarised): 41 s on 16 vCPUs (AMD EPYC).", "Together these used 53 vCPU-minutes."]}}